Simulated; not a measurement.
{"formula": "Cs4RbK3Cl8", "space_group": "R-3m", "property": "relaxed structure and formation energy", "method": {"name": "r²SCAN+rVV10", "program": "dft"}, "notes": ["A learned potential took the relaxation's first steps, and DFT finished it. No distortion of lower symmetry was looked for, except any that an order of spins or orbitals brings, so the crystal may be unstable against one.", "The hull is built from a list of measured and predicted phases of these elements, in the same method. Most of those were relaxed by a learned potential and then loosely by DFT, which in a few left the potential's cell as it was.", "A label such as Cs1 counts that element's sites, in the structure's order.", "The formation energy is relative to bcc Cs, bcc Rb, bcc K and Cl₂ molecules.", "Our list of phases has no other structure of this formula, so none was compared.", "The gap of a halide in r²SCAN+rVV10 is typically 25 to 35% too narrow, by our tests."], "caution": "Some of these results are doubtful; see the notes after them.", "structure": {"cell": {"a": 9.284, "c": 23.255}, "sites": [["Cs", "3a", 0, 0, 0], ["Cs", "9e", 0.5, 0, 0], ["Rb", "3b", 0, 0, 0.5], ["K", "9d", 0.5, 0, 0.5], ["Cl", "6c", 0, 0, 0.2405], ["Cl", "18h", 0.1636, 0.8364, 0.0918]], "relaxed_in": "r²SCAN+rVV10", "before_relaxation": {"source": "a calculated one from the Alexandria database", "space_group": "R-3m", "cell": {"a": 9.559, "c": 23.467}, "sites": [["Cs", "3a", 0, 0, 0], ["Cs", "9e", 0.5, 0, 0], ["Rb", "3b", 0, 0, 0.5], ["K", "9d", 0.5, 0, 0.5], ["Cl", "6c", 0, 0, 0.2417], ["Cl", "18h", 0.1638, 0.8362, 0.0909]]}}, "values": {"formation_energy_eV_per_atom": -2.282, "energy_above_hull_meV_per_atom": 31, "cohesive_energy_eV_per_atom": 3.36, "band_gap_eV": 5.49, "density_g_per_cm3": 2.92, "volume_Å3_per_atom": 36.17, "magnetic_order": "none", "dimensions_of_bonding": 3, "is_polar": false, "nearest_neighbours_Å": {"K–Cl": 3.18, "Rb–Cl": 3.24, "Cs–Cl": 3.39}, "neighbours": {"Cs1": "6 Cl at 3.39 Å [CsCl₆ octahedron, angles 85 to 95°]", "Cs2": "6 Cl (2 at 3.44 and 4 at 3.45 Å) [CsCl₆ octahedron, angles 85 to 95°]", "Rb": "6 Cl at 3.24 Å [RbCl₆ octahedron, angles 86 to 94°]", "K": "6 Cl at 3.18 Å [KCl₆ octahedron, angles 86 to 94°]", "Cl1": "3 K at 3.18 Å and 3 Cs at 3.44 Å", "Cl2": "2 K at 3.18 Å, 1 Rb at 3.24 Å and 3 Cs (1 at 3.39 and 2 at 3.45 Å)"}, "lowest_mixture_of_other_formulas": [{"formula": "CsCl", "space_group": "Pm-3m", "share_of_atoms": 0.5, "formation_energy_eV_per_atom": -2.341, "structure_is_from": "the Materials Project"}, {"formula": "KCl", "space_group": "Fm-3m", "share_of_atoms": 0.375, "formation_energy_eV_per_atom": -2.288, "structure_is_from": "the Materials Project"}, {"formula": "RbCl", "space_group": "Pm-3m", "share_of_atoms": 0.125, "formation_energy_eV_per_atom": -2.282, "structure_is_from": "the Materials Project"}], "energy_above_that_mixture_meV_per_atom": 31}, "notes_on_the_results": {"notes": ["The RbCl in the mixture lies 5 meV per atom below its usual form, which is in space group Fm-3m (COD 9009736).", "No moments survive from a start with parallel spins.", "Whether the band gap is direct is left open, since the calculated cell is nearly 4 copies of a smaller one, whose bands it folds together."], "on_the_method": {"known_error": "On compounds with a large volume per atom in our tests, it missed measured formation enthalpies by 0.06 eV per atom and volumes by 1.7% on average. Its competing phases and elements may have used any of our builds. Put on one zero, their energies agreed within 0.13 meV per atom in nine of ten, but about one magnetic run in fifty ended in another state."}}, "run_times": {"relaxation_and_ground_state": ["The learned potential PET-MAD, first guess at the structure, which DFT may not use (16 atoms): 16 s on 4 vCPUs (AMD EPYC).", "r²SCAN+rVV10 single point (16 atoms, 16 k-points, spin-polarised): 21 s on 4 vCPUs (Intel Xeon).", "r²SCAN+rVV10 relaxation, 2 runs (16 atoms): 12 s (4×4×4 k-mesh, 2 steps) and 26 s (16 k-points, 5 steps) on 16 vCPUs (Intel Xeon).", "r²SCAN+rVV10 single point with band energies (16 atoms, 16 k-points, bands at 30 k-points): 16 s on 16 vCPUs (Intel Xeon).", "r²SCAN+rVV10 single point with band energies (16 atoms, 16 k-points, bands at 3 k-points): 11 s on 4 vCPUs (Intel Xeon).", "Together these used 18 vCPU-minutes."]}}